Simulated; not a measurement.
{"formula": "Ca3Au4In4", "space_group": "Immm", "property": "plasma frequency and Fermi velocity", "method": {"name": "r²SCAN", "program": "The DFT code and BoltzTraP2 26.3.1", "known_error": "In our tests on 28 metals, its plasma frequencies missed the measured ones by 13% in the median and were mostly too high, most of all in the magnets Fe and FeSn, at 1.7 and 2.6 times the measured."}, "notes": ["BoltzTraP2 interpolated the bands from 965 irreducible k-points. The sums over the Fermi surface are at 300 K, without spin–orbit coupling. The plasma frequency is Drude's, unscreened. All electrons are taken to have one mean free path λ, which isn't calculated. Correlations that make electrons heavier are left out."], "values": {"plasma_frequency_eV": 4.26, "rms_fermi_velocity_1e5_m_per_s": 6.11, "resistivity_times_mean_free_path_1e-16_ohm_m2": 18.6, "lowest_plasma_frequency_eV": 3.73, "highest_plasma_frequency_eV": 4.6, "resistivity_times_mean_free_path_along_best_axis_1e-16_ohm_m2": 16.6, "resistivity_times_mean_free_path_along_worst_axis_1e-16_ohm_m2": 24.0}, "structure": {"cell": {"a": 4.4, "b": 7.824, "c": 15.221}, "sites": [["Ca", "2a", 0, 0, 0], ["Ca", "4j", 0.5, 0, 0.3794], ["Au", "4h", 0, 0.1864, 0.5], ["Au", "4i", 0, 0, 0.2211], ["In", "8l", 0, 0.301, 0.3291]], "relaxed_in": "r²SCAN", "starting_structure": "a calculated one from the Alexandria database"}, "ground_state": {"method": "r²SCAN", "program": "dft", "energy_above_hull_meV_per_atom": 14, "magnetic_order": "none"}, "notes_on_the_results": {"notes": ["The plasma frequency is 4.60 eV along a, 4.41 along b and 3.73 along c, with a root mean square of 4.26. On their own k-mesh, these sums have 0.44 states per eV and atom at the Fermi level.", "The resistivity times λ is 16.6 × 10⁻¹⁶ Ω m² along a, 16.7 along b and 24.0 along c, with a harmonic mean of 18.6."]}, "run_times": {"this_property": ["r²SCAN single point with band energies, 7 runs (11 atoms, 192 k-points): from 15 s (bands at 60 k-points) to 37 s (bands at 320 k-points) on 16 vCPUs (AMD EPYC), summing to 3.2 min.", "BoltzTraP2, band interpolation and Boltzmann transport, 4 runs (11 atoms, 8 bands): from 8 s (60 irreducible k-points) to 12 s (965 irreducible k-points) on 4 vCPUs (AMD EPYC), summing to 37 s.", "Together these used 53 vCPU-minutes."]}}